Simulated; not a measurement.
{"formula": "HfTi7N8", "space_group": "Fm-3m", "property": "band gap", "method": {"name": "HSE06, without phonons or spin–orbit coupling", "program": "dft", "known_error": "In our tests HSE06 closed several narrow gaps, of up to 0.3 eV, and an optical one of 0.75 eV. A zero can also be false where the real crystal has a lower symmetry."}, "notes": ["The calculation keeps the crystal's symmetry, so it could miss a gap that needs orbitals or charges to order, or atoms to pair."], "values": {"band_gap_eV": 0.0}, "structure": {"cell": {"a": 8.554}, "sites": [["Hf", "4a", 0, 0, 0], ["Ti", "4b", 0.5, 0.5, 0.5], ["Ti", "24d", 0, 0.25, 0.25], ["N", "8c", 0.25, 0.25, 0.25], ["N", "24e", 0.254, 0, 0]], "relaxed_in": "r²SCAN", "starting_structure": "an ordered model of a disordered alloy, made by putting other elements into a structure from the Materials Project or the Crystallography Open Database and relaxing it with the learned potential PET-OMat"}, "ground_state": {"method": "r²SCAN", "program": "dft", "energy_above_hull_meV_per_atom": 19, "band_gap_eV": 0.0, "band_gap_with_spin_orbit_eV": 0.0, "magnetic_order": "none"}, "run_times": {"this_property": ["HSE06 single point with band energies (16 atoms, 5×5×5 k-mesh, bands at 5 k-points): 1.7 min on 16 vCPUs (AMD EPYC).", "HSE06 single point (16 atoms, 5×5×5 k-mesh): 29 s on 16 vCPUs (AMD EPYC).", "Together these used 35 vCPU-minutes."]}}